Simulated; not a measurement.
{"formula": "CaGaSi", "space_group": "P6_3/mmc", "property": "Bader charges", "method": {"name": "r²SCAN, with Bader's analysis of the density", "program": "our DFT code", "known_error": "In our tests on over 100 crystals, our DFT code's and VASP's mean charges of an element differed by 0.01 e in the median, and by about 0.3 e at most, in perchlorates, where our DFT code's match a calculation with all the electrons."}, "notes": ["A Bader charge is not an oxidation state: in a salt it's usually smaller, and in an alloy it also counts how the atoms share the space.", "Our own script averages the atoms' charges, and gives any maximum of the density on a bond between two like atoms of a non-metal or metalloid to those atoms.", "Electrons between the atoms, as in an electride, count as an atom's unless the density has a maximum there."], "values": {"mean_charges_e": {"Ca": 1.37, "Ga": -0.46, "Si": -0.92}, "mean_basin_volumes_Å3": {"Ca": 14.5, "Ga": 22.6, "Si": 27.4}}, "structure": {"cell": {"a": 4.104, "c": 17.701}, "sites": [["Ca", "2a", 0, 0, 0], ["Ca", "2b", 0, 0, 0.25], ["Ga", "4f", "1/3", "2/3", 0.1394], ["Si", "4f", "1/3", "2/3", 0.6152]], "relaxed_in": "r²SCAN", "starting_structure": "a calculated one from the Alexandria database"}, "ground_state": {"method": "r²SCAN", "program": "our DFT code", "energy_above_hull_meV_per_atom": 0, "magnetic_order": "none"}, "run_times": {"this_property": ["Our DFT code, r²SCAN single point with Bader charges (12 atoms, 432 k-points): 31 s on 4 vCPUs (Intel Xeon)."]}}